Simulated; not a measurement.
{"formula": "SrTaO2N", "space_group": "Cc", "property": "orbital make-up of the electronic states", "method": {"name": "r²SCAN, with Löwdin's projections of the states", "program": "our DFT code", "known_error": "In our tests on 61 crystals, our DFT code and VASP agreed within 0.05 eV on a centre and 1 point on a share nine times in ten, but another choice of orbitals often changes a share by 10 to 60% of itself, and typically moves a centre by 0.1 eV, or by 0.3 for an early metal's d and 0.7 for a metal's p."}, "notes": ["Our DFT code projects the states on free atoms' orbitals, made orthogonal by Löwdin's method, and our own script averages over energy, so counts and shares are approximate.", "A shell's centre is the mean energy of the middle 80% of its filled states, over all its element's atoms, and its marks are the means around their 10% and 90% points. Its count includes its share of the bonds, so a formally empty shell has one too.", "What a shell has below the lowest energy that is counted, as in the 2s bands of N, O and F, is left out, so its count can be short.", "Energies are from the valence-band top, and states are counted down to −12 eV. A shell may have gaps between its marks, so its centre is a mean and needn't be a level. Weight in a distant band can pull a mark far out, and the centre too.", "The shares of the highest filled and the lowest empty state are means over any states that are degenerate with them. Those within 0.3 eV can differ, since a flatter band nearby can outweigh that state.", "The rest of the states lies in shells that aren't named, such as most elements' outer s, or in no orbital, as between the atoms. Most metals' empty p shells aren't projected on, so their neighbours' counts and shares take in part of that weight.", "The empty d shell of Sr is projected on for the shares, and not for the counts.", "The d shell of Sr is wide enough to take in part of the neighbours' states, so its weight in the filled states can be too high.", "These states are calculated without spin–orbit coupling, which would split Ta 5d.", "The remaining notes are on the crystal's structure and ground state.", "The gap in r²SCAN is typically 20 to 30% too narrow, by our tests."], "structure": {"cell": {"a": 9.792, "b": 5.763, "c": 5.744, "beta": 125.68}, "sites": [["Sr", "4a", 0, 0.2493, 0], ["Ta", "4a", 0.2479, 0.2666, 0.7511], ["O", "4a", 0.2151, 0.0046, 0.4352], ["O", "4a", 0.4929, 0.1993, 0.971], ["N", "4a", 0.267, 0.4959, 0.0048]], "relaxed_in": "r²SCAN", "starting_structure": "a calculated one from the Open Quantum Materials Database"}, "values": {"filled_shells": {"Ta 5d": {"electrons_per_atom": 2.5, "centre_eV": -4.25, "lower_mark_eV": -5.8, "upper_mark_eV": -1.8}, "O 2p": {"electrons_per_atom": 5.1, "centre_eV": -3.69, "lower_mark_eV": -5.7, "upper_mark_eV": -1.7}, "N 2p": {"electrons_per_atom": 4.3, "centre_eV": -2.34, "lower_mark_eV": -4.7, "upper_mark_eV": -0.8}}, "shares_within_0.3_eV_of_the_valence_band_top_percent": {"N 2p": 72, "O 2p": 15, "Ta 5d": 7, "Sr 4d": 5, "the rest": 2}, "shares_within_0.3_eV_of_the_conduction_band_bottom_percent": {"Ta 5d": 85, "Sr 4d": 6, "O 2p": 5, "N 2p": 3, "the rest": 1}, "shares_of_the_highest_filled_state_percent": {"N 2p": 73, "O 2p": 12, "Ta 5d": 11, "Sr 4d": 3, "the rest": 1}, "shares_of_the_lowest_empty_state_percent": {"Ta 5d": 87, "Sr 4d": 7, "O 2p": 3, "N 2p": 3, "the rest": 1}}, "ground_state": {"method": "r²SCAN", "program": "our DFT code", "energy_above_hull_meV_per_atom": 0, "magnetic_order": "none"}, "notes_on_the_results": {"notes": ["The remaining notes are on the crystal's structure and ground state.", "The crystal's relaxation began in space group P1 with 10 atoms in the primitive cell, and ended within 0.03 Å of the higher symmetry of space group Cc."]}, "run_times": {"this_property": ["Our DFT code, r²SCAN single point with density of states, 2 runs (10 atoms, 6×6×6 k-mesh, 2,016-point k-mesh for the density of states): 60 to 81 s each on 16 vCPUs (AMD EPYC).", "Of these, the runs added for the analysis of the shells (methods run: r²SCAN) used 22 vCPU-minutes.", "Of these, the runs added for the analysis of the band edges (methods run: r²SCAN) used 16 vCPU-minutes.", "A calculation may also rest on runs that weren't added for it."]}}